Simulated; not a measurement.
{"title": "Si (adatom) + Ge (top layer) → Si (top layer) + Ge (adatom), on Ge(001)-2×1, with its path", "sort": "an adatom's exchange into the top layer", "process": "epitaxy on Ge from the vapour, or its doping, pretreatment or contamination", "equation": "Si (adatom) + Ge (top layer) → Si (top layer) + Ge (adatom)", "surface": "Ge(001)-2×1: rows of dimers, eight to a cell. It is clean. Before the step it holds one adatom, in the lowest place that was found outside the top layer. The displaced atom ends wherever the lowest path that was found leaves it, which needn't be its own lowest place.", "series": [{"series": "an adatom's exchange into the top layer, as the dopant changes (crystal: Ge; face: (001)-2×1; cover: none)", "what_changes": "the dopant", "here": "Si"}], "method": {"slab": "The slab has 7 atomic layers, and was built at the bulk's r²SCAN+rVV10 lattice constants. Its lowest two layers are held, as is the underside's ending of H. The top's reconstruction and cover were chosen, and weren't tested against others. For this record DFT relaxed all but the 64 held atoms of the slab's 145 (Ge₁₁₂SiH₃₂), in a periodic cell of 16.00 by 16.00 Å at 90° (2.56 nm²) that is 25 Å high.", "dft": "Plane-wave PAW DFT in our DFT code, with a cutoff of 510 eV (around which the plane waves fade out), the single k-point (0.25, 0.25), Gaussian smearing of 0.02 eV and a dipole correction. Structures were converged on r²SCAN+rVV10's own forces, to 0.03 eV/Å unless a doubt says otherwise, by our optimiser, in which a learned potential only chooses the next point. Each energy is then a single point with a search for lower electronic states, magnetic ones included. The values in HSE06-D3(BJ), rev-vdW-DF2 and RPBE are such single points on r²SCAN+rVV10's structures, and not those methods' own minima or saddles. RPBE has no dispersion term, so can put a state that dispersion binds, as it does a large adsorbed molecule, far too high.", "search": "Paths were searched with the potential PET-MAD (PET-MAD-S 1.6, learned from r²SCAN without spin), with D3(BJ) added. It relaxed 32 chains of images to 8 given ends, and found 31 paths, repeats included. 4 of the lowest paths were then tried in DFT. The record gives one that runs downhill from the gas if there is one, and otherwise the lowest, preferring those without side reactions. Each saddle has a negative curvature in DFT, and was followed down on both sides. A lower path, or another reaction altogether, may exist.", "zero_point_terms": "They are harmonic, from the vibrations of 6 atoms at and around the reacting bonds, with all the others held. Each is for r²SCAN+rVV10's own states, and needn't suit a method whose value is between others.", "warnings": "The optimiser's points go through the program's interface for dynamics, which can warn of a trajectory's energy whenever the search jumps to an unrelated structure. A real change of electronic state at a given structure shows against its single point, and is then listed as a doubt."}, "known_errors": ["This sort of step hasn't been checked against measurements. Where 17 of our saddles' energies from the gas were set against experiments, mostly for small molecules on silicon and metals, r²SCAN+rVV10 was off by 0.38 eV on average (70% of their mean size), and too low in 16. On the same structures the error was 0.30 eV (55%) in rev-vdW-DF2, 0.28 eV (51%) in RPBE.", "In 94 random steps of this kind, a second search with two to four times the tries found a path more than 0.1 eV lower, or one with no barrier, in 6, where barriers averaged 1.0 eV. Six slower ones hadn't ended, and neither search can find a mechanism that wasn't among its routes.", "On our structures, mostly of non-metals, VASP's single points repeated 133 of r²SCAN+rVV10's barriers to 0.008 eV on average (1% of their mean size), and 159 reaction energies to 0.012 eV (1%). A finer k-mesh moved such values by under 0.01 eV on average (under 1%), and by 0.17 eV at most.", "Energies are electronic ones, extrapolated to no smearing, with no zero-point, thermal or entropy terms and no spin–orbit coupling. They hold for this slab and coverage, and the slab's size wasn't varied for this case."], "reacting_bonds": {"site_and_mechanism": "the Si adatom takes a top Ge atom's place, and pushes it out onto the surface"}, "outcome": "Two saddles were found on the path.", "values": [{"quantity": "barrier", "definition": "The energy of saddle 2 less that of the surface before the step. It's the path's largest rise from a minimum to a later saddle.", "eV": {"r²SCAN+rVV10": 0.72, "HSE06-D3(BJ)": 0.61, "rev-vdW-DF2": 0.61, "RPBE": 0.67}, "agreement": "The slab's 3 methods with dispersion span 0.11 eV, or 15% of r²SCAN+rVV10's value.", "zero_point_term_to_add_eV": {"r²SCAN+rVV10": -0.01}}, {"quantity": "reverse barrier", "definition": "The energy of saddle 2 less that of the path's end. It's the largest such rise on the way back from the path's end.", "eV": {"r²SCAN+rVV10": 0.83, "HSE06-D3(BJ)": 0.75, "rev-vdW-DF2": 0.75, "RPBE": 0.87}, "agreement": "The slab's 3 methods with dispersion span 0.08 eV, or 10% of r²SCAN+rVV10's value.", "zero_point_term_to_add_eV": {"r²SCAN+rVV10": -0.01}}, {"quantity": "reaction energy", "definition": "The energy of the path's end less that of the surface before the step. It's negative where the step releases energy. The product is the minimum in which this path ends, and may not be the lowest.", "eV": {"r²SCAN+rVV10": -0.11, "HSE06-D3(BJ)": -0.15, "rev-vdW-DF2": -0.14, "RPBE": -0.2}, "agreement": "The slab's 3 methods with dispersion agree on the sign, and span 0.04 eV, or 36% of r²SCAN+rVV10's value. RPBE, without dispersion, has the same sign as r²SCAN+rVV10.", "zero_point_term_to_add_eV": {"r²SCAN+rVV10": 0.0}}, {"quantity": "reaction energy to the lowest product found", "definition": "The same equation's energy, to the lowest product of a separate search over sites and conformers, which a learned potential proposed and DFT relaxed. No path to that product was calculated. This case's series take this value. In it Ge10 is bonded to Si145, Ge6 and Ge22; Si145 is bonded to Ge9, Ge26, Ge22 and Ge10.", "eV": {"r²SCAN+rVV10": -0.28, "HSE06-D3(BJ)": -0.28, "rev-vdW-DF2": -0.29, "RPBE": -0.32}, "agreement": "The slab's 3 methods with dispersion agree on the sign, and span 0.01 eV, or 4% of r²SCAN+rVV10's value. RPBE, without dispersion, has the same sign as r²SCAN+rVV10."}], "rate_constants": {"about": "log₁₀ of rates in s⁻¹ over one saddle at one site, by harmonic transition-state theory. Each takes its method's energies, and r²SCAN+rVV10's quantum vibrations of the atoms that the zero-point terms cover, with those under 50 cm⁻¹ raised to that. The spread is that of the methods with dispersion. It isn't the whole error, since tunnelling, other paths, anharmonic motion and the other atoms' entropy are left out. None is given where a barrier is too low for the theory, or from a molecule that the method binds by under 3kT. They haven't been checked against measurements, and aren't rates of growth or etching.", "tables": [{"of": "From the surface before the step over saddle 2.", "rates": [{"celsius": 300, "log10_per_second": {"r²SCAN+rVV10": 6.7, "HSE06-D3(BJ)": 7.6, "rev-vdW-DF2": 7.6, "RPBE": 7.0}, "spread_in_decades": 0.9}, {"celsius": 400, "log10_per_second": {"r²SCAN+rVV10": 7.6, "HSE06-D3(BJ)": 8.4, "rev-vdW-DF2": 8.4, "RPBE": 7.9}, "spread_in_decades": 0.8}, {"celsius": 500, "log10_per_second": {"r²SCAN+rVV10": 8.3, "HSE06-D3(BJ)": 9.0, "rev-vdW-DF2": 9.0, "RPBE": 8.6}, "spread_in_decades": 0.7}]}, {"of": "Backwards from the path's end over saddle 2.", "rates": [{"celsius": 300, "log10_per_second": {"r²SCAN+rVV10": 5.5, "HSE06-D3(BJ)": 6.1, "rev-vdW-DF2": 6.1, "RPBE": 5.1}, "spread_in_decades": 0.6}, {"celsius": 400, "log10_per_second": {"r²SCAN+rVV10": 6.6, "HSE06-D3(BJ)": 7.1, "rev-vdW-DF2": 7.1, "RPBE": 6.2}, "spread_in_decades": 0.5}, {"celsius": 500, "log10_per_second": {"r²SCAN+rVV10": 7.4, "HSE06-D3(BJ)": 7.8, "rev-vdW-DF2": 7.9, "RPBE": 7.1}, "spread_in_decades": 0.5}]}]}, "states": {"about": "All of these are r²SCAN+rVV10's, unless a key names another method. An atom's number is its place in the cell, and a bonded neighbour is any atom within about 1.3 times the sum of the covalent radii, which at a saddle can be a mere contact. Energies count from the surface before the step, with any arriving gas far away. An imaginary wavenumber is from DFT's curvature along a direction that the optimiser's model gave, so its size is a lower limit. Bader's charges are left out where their basins were doubtful, and on a slab with covalent bonds between like atoms, where their signs can mislead. Löwdin's are on another scale, and are too positive by the electrons that their orbitals miss, as their mean shows. A slab's gap and edges are those of the whole thin slab at its k-points, surface states and underside included, so they aren't the material's own. Those points omit Γ, so they can overstate even the slab's gap, and serve only to compare states. The dipole is the whole cell's, and is positive where its positive end is on top.", "in_order": [{"state": "the surface before the step", "is": "a minimum", "energy_eV": 0.0, "bonded_neighbours_Å": {"Si145": "Ge6 2.41, Ge22 2.48, Ge10 2.49", "Ge6": "Si145 2.41, Ge18 2.54, Ge5 2.56, Ge22 2.61"}, "loewdin_charges_e": {"Si145": 0.07, "Ge6": 0.03, "mean of all atoms": 0.03}, "gap_eV": {"r²SCAN+rVV10": 0.62, "HSE06-D3(BJ)": 0.96}, "band_edges_from_the_vacuum_eV": {"r²SCAN+rVV10": {"highest_filled": -5.04, "lowest_empty": -4.42}, "HSE06-D3(BJ)": {"highest_filled": -5.14, "lowest_empty": -4.17}}, "dipole_e_Å": -0.13}, {"state": "the path's start", "is": "a minimum", "energy_eV": 0.0}, {"state": "saddle 1", "is": "a saddle", "energy_eV": 0.38, "imaginary_wavenumber_per_cm": 81, "bonded_neighbours_Å": {"Si145": "Ge6 2.26, Ge22 2.50", "Ge6": "Si145 2.26, Ge5 2.51, Ge18 2.57, Ge22 2.84"}, "loewdin_charges_e": {"Si145": 0.16, "Ge6": 0.1, "mean of all atoms": 0.03}, "gap_eV": {"r²SCAN+rVV10": 0.73, "HSE06-D3(BJ)": 1.08}, "dipole_e_Å": -0.1, "other_bonds_since_the_reactants": "Ge10–Si145 parted"}, {"state": "intermediate 1", "is": "a minimum", "energy_eV": 0.19, "other_bonds_since_the_reactants": "Ge18–Si145 formed, and Ge10–Si145 parted"}, {"state": "saddle 2", "is": "a saddle", "energy_eV": 0.72, "imaginary_wavenumber_per_cm": 109, "bonded_neighbours_Å": {"Si145": "Ge6 2.24, Ge18 2.38, Ge22 2.38", "Ge6": "Si145 2.24, Ge5 2.42"}, "loewdin_charges_e": {"Si145": 0.03, "Ge6": 0.14, "mean of all atoms": 0.03}, "gap_eV": {"r²SCAN+rVV10": 0.5, "HSE06-D3(BJ)": 0.82}, "dipole_e_Å": -0.13, "other_bonds_since_the_reactants": "Ge18–Si145 formed, and Ge6–Ge18, Ge6–Ge22 and Ge10–Si145 parted"}, {"state": "the path's end", "is": "a minimum", "energy_eV": -0.11, "bonded_neighbours_Å": {"Si145": "Ge6 2.33, Ge18 2.41, Ge22 2.41, Ge5 2.84", "Ge6": "Si145 2.33, Ge5 2.45"}, "loewdin_charges_e": {"Si145": 0.1, "Ge6": 0.11, "mean of all atoms": 0.03}, "gap_eV": {"r²SCAN+rVV10": 0.56, "HSE06-D3(BJ)": 0.88}, "dipole_e_Å": -0.06, "other_bonds_since_the_reactants": "Ge5–Si145 and Ge18–Si145 formed, and Ge6–Ge18, Ge6–Ge22 and Ge10–Si145 parted"}]}, "structures": {"about": "Positions in Å of the reacting groups and the atoms that hold them, with the vacuum along +z. The slab is periodic in its plane, so two bonded atoms may be printed a cell apart. The minima and saddles are r²SCAN+rVV10's.", "the path's start": "Ge5 0.54 4.01 15.78; Ge6 3.07 4.15 15.39; Ge10 3.27 7.86 15.50; Ge18 3.88 2.04 14.25; Ge22 3.94 6.04 13.82; Si145 4.57 5.86 16.21", "saddle 1": "Ge5 0.35 3.92 15.76; Ge6 2.84 3.91 15.45; Ge10 3.42 7.99 15.74; Ge18 3.85 1.93 14.15; Ge22 3.96 6.13 14.08; Si145 4.91 4.68 15.87", "saddle 2": "Ge5 -0.56 3.99 15.72; Ge6 1.81 3.98 16.27; Ge10 3.38 8.00 15.74; Ge18 3.97 1.84 14.10; Ge22 3.97 6.16 14.11; Si145 3.71 4.00 15.08", "the path's end": "Ge5 0.59 3.97 15.50; Ge6 2.26 2.84 16.89; Ge10 3.44 8.00 15.77; Ge18 3.90 1.96 14.11; Ge22 3.87 6.11 14.14; Si145 3.42 4.02 15.25"}, "run_times": ["relaxations with the learned potential PET-MAD and D3(BJ), 5 runs (145 atoms): 52 to 191 s each on 8 vCPUs (AMD EPYC).", "r²SCAN+rVV10 relaxation in our DFT code, with the learned potential PET-MAD choosing the steps, 7 runs (145 atoms): 74 to 223 s each on 16 vCPUs (AMD EPYC).", "r²SCAN+rVV10 single point in our DFT code, with a search for lower electronic states, 12 runs (145 atoms): 180 to 627 s each on 16 vCPUs (AMD EPYC, Intel Xeon).", "search for the step's paths with the learned potential PET-MAD and D3(BJ) (145 atoms): 4,677 s on 16 vCPUs (AMD EPYC).", "r²SCAN+rVV10 search for saddles and their ends in our DFT code, with the learned potential PET-MAD choosing the steps (145 atoms): 4,027 s on 16 vCPUs (AMD EPYC).", "rev-vdW-DF2 single point in our DFT code, with a search for lower electronic states, 2 runs (145 atoms): 165 to 223 s each on 16 vCPUs (AMD EPYC).", "RPBE single point in our DFT code, with a search for lower electronic states, 2 runs (145 atoms): 102 to 217 s each on 16 vCPUs (AMD EPYC).", "HSE06-D3(BJ) single point in our DFT code, with a search for lower electronic states, 2 runs (145 atoms): 32 to 34 s each on one H200.", "rev-vdW-DF2 single points on 3 structures in our DFT code, with a search for lower electronic states (145 atoms): 419 s on 16 vCPUs (AMD EPYC).", "RPBE single points on 3 structures in our DFT code, with a search for lower electronic states (145 atoms): 507 s on 16 vCPUs (AMD EPYC).", "HSE06-D3(BJ) single points on 3 structures in our DFT code, with a search for lower electronic states (145 atoms): 103 s on one H200.", "r²SCAN+rVV10 force constants by finite differences in our DFT code, 4 runs (145 atoms): 742 to 1,046 s each on 16 vCPUs (AMD EPYC)."]}